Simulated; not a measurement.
{"formula": "Ca2In5Sn5", "space_group": "P-1", "property": "Mössbauer parameters", "of": {"nucleus": "119Sn"}, "method": {"name": "r²SCAN", "program": "dft", "known_error": "In our tests its isomer shifts missed 27 measured ones by 0.12 mm/s on average, and its splittings were typically a quarter off, and too large for tin(II)."}, "notes": ["The parameters are for atoms at rest. Velocities are for the γ ray of 23.87 keV. The splitting has the sign of eQVzz, for the excited level's tabulated quadrupole moment Q of −132 mb (Stone, IAEA, INDC(NDS)-0833, 2021). A site's number counts its element's sites in the structure's order.", "The isomer shift is against CaSnO₃ or SnO₂, from the density at the nucleus by a straight line that is fitted to the measured shifts of 27 sites. How well it ranks similar crystals hasn't been tested.", "Spin–orbit coupling is left out, which can move the gradients at and beside In and Sn. In our tests it moved some heavy elements' by next to nothing, and Bi's in Bi₂Se₃ by over half.", "The remaining notes are on the crystal's structure and ground state.", "The crystal's structure is within 0.1 Å of space group C2/m.", "r²SCAN puts grey tin, the reference for Sn, about 0.1 eV per atom too far below white tin, the metal (against the real difference in Mehl et al., arXiv:2010.07168). So a metal's formation energy can be about 0.1 eV too high for each Sn atom, as our fit to measured intermetallics also finds, with a wide scatter. That changes its energy above the hull only where elemental Sn is a competing phase."], "caution": "The crystal's structure or ground state is in some doubt; see the notes after the results.", "structure": {"cell": {"a": 4.465, "b": 6.962, "c": 11.749, "alpha": 73.63, "beta": 79.12, "gamma": 71.56}, "sites": [["Ca", "2i", 0.0616, 0.621, 0.2559], ["In", "1a", 0, 0, 0], ["In", "2i", 0.1635, 0.172, 0.4998], ["In", "2i", 0.2621, 0.7744, 0.7019], ["Sn", "1h", 0.5, 0.5, 0.5], ["Sn", "2i", 0.3294, 0.3717, 0.9685], ["Sn", "2i", 0.3883, 1.0267, 0.1943]], "relaxed_in": "r²SCAN", "starting_structure": "a calculated one from the Alexandria database"}, "values": {"sites": {"Sn1": {"isomer_shift_mm_per_s": 2.41, "quadrupole_splitting_mm_per_s": -1.11, "Vzz_1e21_V_per_m2": 12.7, "asymmetry": 0.57, "Vzz_axis": "at 50° to its shortest bond (to In)"}, "Sn2": {"isomer_shift_mm_per_s": 2.42, "quadrupole_splitting_mm_per_s": -0.64, "Vzz_1e21_V_per_m2": 7.67, "asymmetry": 0.18, "Vzz_axis": "at 50° to its shortest bond (to Sn)"}, "Sn3": {"isomer_shift_mm_per_s": 2.49, "quadrupole_splitting_mm_per_s": -0.94, "Vzz_1e21_V_per_m2": 11.3, "asymmetry": 0.06, "Vzz_axis": "at 51° to its shortest bond (to In)"}}, "mean_isomer_shift_mm_per_s": 2.45}, "ground_state": {"method": "r²SCAN", "program": "dft", "energy_above_hull_meV_per_atom": 82, "magnetic_order": "none"}, "notes_on_the_results": {"notes": ["By Löwdin's projections, Sn1's valence shell holds 1.46 s and 2.66 p electrons, of which the p orbital along the axis of Vzz holds 0.74 electrons, and the two across it 0.96 each on average; Sn2's valence shell holds 1.50 s and 2.57 p electrons, of which the p orbital along the axis of Vzz holds 0.78 electrons, and the two across it 0.89 each on average; Sn3's valence shell holds 1.49 s and 2.56 p electrons, of which the p orbital along the axis of Vzz holds 0.74 electrons, and the two across it 0.91 each on average. These counts move charge from anions to cations, so they compare only between sites with like neighbours, and to about 0.03 electron. In our tests such counts followed large changes of a gradient, but not always those of about 10%. In a few test crystals an s electron was worth about +3.6 mm/s of shift, and a p electron −0.4.", "The remaining notes are on the crystal's structure and ground state.", "The crystal's relaxation moved far from the starting structure."]}, "run_times": {"this_property": ["r²SCAN single point with electric field gradients, 2 runs (12 atoms): 31 s (308 k-points) and 58 s (630 k-points) on 16 vCPUs (Intel Xeon).", "r²SCAN single point (12 atoms, 308 k-points): 26 s on 16 vCPUs (AMD EPYC).", "Together these used 31 vCPU-minutes."]}}